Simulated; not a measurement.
{"formula": "Ba3SrP2N6", "space_group": "P-3m1", "property": "phonon spectrum", "method": {"name": "harmonic phonons by finite displacements in r²SCAN", "program": "Our DFT code for the forces and phonopy 4.13 for the interpolation, with our own scripts for the force constants and sums", "known_error": "In our tests of r²SCAN, 11 of 136 crystals with a measured structure had an imaginary mode, and in 7 crystals whose lowest mode was at 20i to 73i cm⁻¹, VASP's lay within 9 cm⁻¹ of it."}, "notes": ["The force constants are from frozen waves at 4 distinct wavevectors, on a superlattice that is at least 12 Å across.", "The LO–TO splitting is from Born charges and ε∞ found by perturbation theory in our DFT code with r²SCAN.", "The optical frequencies at Γ are without the shift of the longitudinal modes.", "The zone's boundary is listed only where a wave doubles the cell.", "The dispersion's lines are in the reciprocal axes of the conventional cell, and run from Γ up to the wave that doubles the primitive cell. A point with * is interpolated, which is least sure for the lowest branches, and can make a real mode imaginary. At ζ = 0 the longitudinal modes have their shift for that direction.", "A negative frequency is an imaginary one."], "caution": "Some of these results are doubtful; see the notes after them.", "structure": {"cell": {"a": 6.107, "c": 7.198}, "sites": [["Ba", "1a", 0, 0, 0], ["Ba", "2d", "1/3", "2/3", 0.2928], ["Sr", "1b", 0, 0, 0.5], ["P", "2d", "1/3", "2/3", 0.7387], ["N", "6i", 0.1842, 0.8158, 0.7308]], "relaxed_in": "r²SCAN", "starting_structure": "a calculated one from the Alexandria database"}, "values": {"has_imaginary_modes": true, "most_imaginary_frequency_cm-1": -71, "most_imaginary_at": "Γ", "highest_frequency_cm-1": 1153, "optical_frequencies_at_gamma_cm-1": [-71, 42, 59, 69, 69, 71, 71, 76, 102, 102, 141, 141, 161, 167, 167, 194, 194, 200, 200, 204, 262, 455, 479, 492, 492, 500, 500, 974, 979, 1086, 1086, 1089, 1089], "highest_longitudinal_frequency_at_gamma_cm-1": 1147, "frequencies_at_zone_boundary_cm-1": {"M": [-66, 44, 52, 57, 64, 71, 77, 94, 101, 104, 127, 133, 148, 158, 164, 171, 174, 181, 184, 198, 210, 230, 234, 305, 462, 462, 492, 501, 516, 518, 972, 973, 1085, 1085, 1096, 1153], "A": [-60, -47, -47, -7, -7, 21, 54, 68, 89, 89, 102, 102, 120, 139, 139, 141, 176, 176, 193, 193, 200, 200, 271, 289, 477, 479, 496, 496, 497, 497, 976, 977, 1086, 1086, 1090, 1090], "L": [22, 42, 47, 58, 70, 71, 78, 99, 106, 118, 123, 128, 139, 153, 158, 176, 182, 186, 198, 206, 212, 228, 266, 266, 459, 461, 496, 497, 515, 517, 972, 972, 1083, 1086, 1119, 1122]}, "dispersion_cm-1": {"(ζ, 0, 0)": {"ζ = 0": [-71, 0, 0, 0, 42, 59, 69, 71, 71, 75, 76, 102, 125, 141, 141, 161, 167, 187, 194, 194, 200, 204, 262, 272, 455, 479, 492, 500, 500, 509, 974, 979, 1086, 1089, 1089, 1147], "ζ = 1/4*": [-43, 33, 48, 61, 61, 67, 73, 74, 84, 90, 99, 114, 132, 146, 155, 164, 172, 186, 188, 197, 206, 210, 257, 281, 457, 473, 491, 502, 508, 513, 973, 976, 1085, 1087, 1093, 1150], "ζ = 1/2": [-66, 44, 52, 57, 64, 71, 77, 94, 101, 104, 127, 133, 148, 158, 164, 171, 174, 181, 184, 198, 210, 230, 234, 305, 462, 462, 492, 501, 516, 518, 972, 973, 1085, 1085, 1096, 1153]}, "(ζ, ζ, 0)": {"ζ = 0": [-71, 0, 0, 0, 42, 59, 69, 71, 71, 75, 76, 102, 125, 141, 141, 161, 167, 187, 194, 194, 200, 204, 262, 272, 455, 479, 492, 500, 500, 509, 974, 979, 1086, 1089, 1089, 1147], "ζ = 1/3*": [-69, 43, 43, 63, 63, 67, 86, 95, 95, 126, 126, 143, 158, 162, 162, 181, 181, 188, 188, 203, 212, 215, 215, 312, 461, 461, 488, 500, 520, 520, 971, 971, 1088, 1088, 1094, 1150], "ζ = 1/2": [-66, 44, 52, 57, 64, 71, 77, 94, 101, 104, 127, 133, 148, 158, 164, 171, 174, 181, 184, 198, 210, 230, 234, 305, 462, 462, 492, 501, 516, 518, 972, 973, 1085, 1085, 1096, 1153]}, "(0, 0, ζ)": {"ζ = 0": [-71, 0, 0, 0, 42, 59, 69, 69, 71, 71, 84, 102, 102, 141, 141, 167, 167, 185, 194, 194, 200, 200, 262, 291, 476, 479, 492, 492, 500, 500, 974, 979, 1086, 1086, 1089, 1089], "ζ = 1/4*": [-66, -30, -30, 35, 36, 36, 41, 64, 85, 85, 94, 103, 103, 140, 140, 169, 172, 172, 194, 194, 200, 200, 267, 290, 477, 479, 494, 494, 499, 499, 975, 979, 1086, 1086, 1089, 1089], "ζ = 1/2": [-60, -47, -47, -7, -7, 21, 54, 68, 89, 89, 102, 102, 120, 139, 139, 141, 176, 176, 193, 193, 200, 200, 271, 289, 477, 479, 496, 496, 497, 497, 976, 977, 1086, 1086, 1090, 1090]}}, "density_of_states": {"bin_width_cm-1": 100, "percent_of_modes": [23, 29, 12, 0, 10, 7, 0, 0, 0, 6, 7, 4], "percent_imaginary": 1.9}, "mean_frequency_cm-1": null, "zero_point_energy_meV_per_atom": null, "vibrational_entropy_J_per_K_mol_atoms": null, "isochoric_heat_capacity_J_per_K_mol_atoms": null}, "ground_state": {"method": "r²SCAN", "program": "our DFT code", "energy_above_hull_meV_per_atom": 65, "magnetic_order": "none"}, "notes_on_the_results": {"notes": ["There are imaginary modes at 3 of the 4 wavevectors that were calculated. The lowest calculated mode is 71i cm⁻¹ at Γ. It has 100% of its kinetic energy on N, and moves the atoms mostly perpendicular to c. N moves furthest. So the crystal would distort at 0 K, unless zero-point motion prevents it. Heat can make such a structure stable, which harmonic phonons can't show.", "The sums over the modes don't count as values, since they need every mode to be real. With every imaginary mode, which is 1.9% of all, taken as a real one of the same size, the sums over the zone give a mean frequency of 348 cm⁻¹, a zero-point energy of 64.7 meV per atom, and at 298 K an entropy of 28.7 and a heat capacity of 19.3 J/(K·mol of atoms). The lowest gap in the spectrum runs from 312 to 455 cm⁻¹.", "The remaining notes are on the crystal's structure and ground state.", "At its size, the gap in r²SCAN is typically 20 to 40% too narrow, by our tests, and can be under half the real one."]}, "run_times": {"this_property": ["Our DFT code, r²SCAN single point (12 atoms, 288 k-points): 10 s on 4 vCPUs (AMD EPYC).", "Our DFT code, r²SCAN single point, 41 runs: from 11 s (12 atoms, 288 k-points) to 63 s (24 atoms, 144 k-points) on 16 vCPUs, summing to 24 min.", "Our DFT code, r²SCAN DFPT permittivity and Born charges with their ground state (12 atoms, 5×5×5 k-mesh, further k-points of its own for the field's response): 29 s on 16 vCPUs (Intel Xeon).", "phonopy, phonon spectrum and thermal properties from given force constants (12 atoms): 8 s on 4 vCPUs (Intel Xeon).", "phonopy, phonon density of states from given force constants (12 atoms): 4 s on 4 vCPUs (Intel Xeon).", "phonopy, phonon dispersion from given force constants (12 atoms): 2 s on 4 vCPUs (Intel Xeon).", "Together these used 6.4 vCPU-hours."]}}